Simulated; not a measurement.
{"formula": "Hg7InS6Cl5", "space_group": "P-1", "property": "relaxed structure and ground state", "method": {"name": "MS2", "program": "VASP 6.6.1", "in_general": "The crystal is relaxed with density functional theory in VASP, a plane-wave PAW code, using MS2, a meta-GGA functional, with spin. DFT starts from a learned potential's guess (PET-MAD or PET-OMat) where that lies near the starting structure, and from the starting structure too where the guess goes far. A few collinear magnetic orders are tried wherever a moment survives, and the relaxation keeps the starting symmetry unless such an order lowers it. All this is at 0 K, for perfectly ordered crystals, without zero-point energy, spin–orbit coupling, a Hubbard U or long-range dispersion forces. VASP gives the energies, forces and stresses, and our own optimiser moves the atoms and the cell, with the stress corrected for the finite cutoff. In our tests, runs on one structure settled in states up to 0.17 eV per atom apart, and volumes were up to 8% too small."}, "structure": {"cell": {"a": 7.491, "b": 10.677, "c": 13.84, "alpha": 109.44, "beta": 105.81, "gamma": 92.79}, "sites": [["Hg", "1a", 0, 0, 0], ["Hg", "1h", 0.5, 0.5, 0.5], ["Hg", "2i", 0.0347, 0.3901, 0.6659], ["Hg", "2i", 0.2246, 0.3768, 0.9472], ["Hg", "2i", 0.2725, 0.1144, 0.566], ["Hg", "2i", 0.3143, 0.714, 0.943], ["Hg", "2i", 0.3771, 0.9576, 0.2261], ["Hg", "2i", 0.376, 0.4561, 0.231], ["In", "2i", 0.1142, 0.8591, 0.6779], ["S", "2i", 0.05, 0.5023, 0.8527], ["S", "2i", 0.1324, 0.2827, 0.5111], ["S", "2i", 0.1317, 0.8352, 0.0643], ["S", "2i", 0.3568, 0.6181, 0.3911], ["S", "2i", 0.3689, 0.2735, 0.0718], ["S", "2i", 0.3887, 0.9291, 0.6061], ["Cl", "2i", 0.0287, 0.9296, 0.3282], ["Cl", "2i", 0.1393, 0.2033, 0.2496], ["Cl", "2i", 0.2476, 0.6427, 0.6657], ["Cl", "2i", 0.3214, 0.9689, 0.868], ["Cl", "2i", 0.4971, 0.3275, 0.8379]], "relaxed_in": "MS2", "starting_structure": "a measured one from the Crystallography Open Database", "before_relaxation": {"space_group": "P-1", "cell": {"a": 7.374, "b": 10.452, "c": 13.752, "alpha": 109.41, "beta": 105.26, "gamma": 93.75}, "sites": [["Hg", "1a", 0, 0, 0], ["Hg", "1h", 0.5, 0.5, 0.5], ["Hg", "2i", 0.0148, 0.3855, 0.6596], ["Hg", "2i", 0.2109, 0.3607, 0.9411], ["Hg", "2i", 0.2867, 0.1203, 0.5649], ["Hg", "2i", 0.3077, 0.7033, 0.9374], ["Hg", "2i", 0.3717, 0.9579, 0.2282], ["Hg", "2i", 0.3756, 0.4559, 0.2281], ["In", "2i", 0.1152, 0.8596, 0.675], ["S", "2i", 0.0421, 0.4943, 0.851], ["S", "2i", 0.1317, 0.2855, 0.5098], ["S", "2i", 0.1322, 0.8337, 0.0635], ["S", "2i", 0.3645, 0.6214, 0.3912], ["S", "2i", 0.3704, 0.2683, 0.071], ["S", "2i", 0.3945, 0.9292, 0.6024], ["Cl", "2i", 0.0248, 0.9227, 0.3256], ["Cl", "2i", 0.1414, 0.2077, 0.2518], ["Cl", "2i", 0.2512, 0.6418, 0.6649], ["Cl", "2i", 0.3202, 0.9719, 0.8652], ["Cl", "2i", 0.4873, 0.3219, 0.8307]]}}, "values": {"volume_Å3_per_atom": 26.12, "density_g_per_cm3": 6.32, "formation_energy_eV_per_atom": -0.472, "band_gap_eV": 1.9, "least_direct_gap_eV": 1.9, "magnetic_order": "none"}, "measured": ["Measured at an unlisted temperature: a = 7.374 Å, b = 10.452 Å, c = 13.752 Å, α = 109.41°, β = 105.26° and γ = 93.75° (Liu et al., Inorganic Chemistry, 2012; COD 4328966). The relaxed volume is 4.4% larger. In the measured cell, the relaxed fractional coordinates put every atom within 0.18 Å of its measured place."], "notes_on_the_results": {"notes": ["Relaxed Hg₇InS₆Cl₅: space group P-1, 38 atoms in the primitive cell, 26.12 Å³ per atom, 6.32 g/cm³", "Neighbours: Hg1 and Hg2 have 2 S at 2.35 to 2.37 Å (180° apart). Hg3 has 3 S (1 at 2.40, 1 at 2.43 and 1 at 2.81 Å, the nearest two 160° apart) and 1 Cl at 3.07 Å [HgS₃Cl, with angles of 83 to 160°; 1 more Cl at 3.45 Å]. Hg4 has 2 S at 2.37 and 2.39 Å (167° apart) and 1 Cl at 2.83 Å [HgS₂Cl, flat, with angles of 94, 98 and 167°]. Hg5 has 2 S at 2.36 and 2.37 Å (174° apart) and 2 Cl at 3.10 and 3.18 Å [HgS₂Cl₂, all to one side, with angles of 82 to 174°; 1 more Cl at 3.56 Å]. Hg6 has 3 S (1 at 2.44, 1 at 2.52 and 1 at 2.63 Å) and 2 Cl at 3.16 and 3.22 Å [1 more Cl at 3.54 Å]. Hg7 has 2 S at 2.37 and 2.38 Å (176° apart) and 3 Cl (1 at 3.09, 1 at 3.14 and 1 at 3.22 Å) [1 more Cl at 3.33 Å]. Hg8 has 3 S (1 at 2.36, 1 at 2.39 and 1 at 3.19 Å, the nearest two 173° apart) and 3 Cl (1 at 2.98, 1 at 3.19 and 1 at 3.28 Å). In has 4 Cl (1 at 2.50, 2 at 2.53 and 1 at 2.56 Å) and 2 S at 2.65 and 2.69 Å [InCl₄S₂ octahedron, angles 83 to 98°]. S1 has 4 Hg (3 at 2.37 to 2.63 and 1 at 3.19 Å). S2 and S6 have 2 Hg at 2.36 to 2.40 Å (98 to 101° apart) and 1 In at 2.65 to 2.69 Å. S3 and S5 have 3 Hg at 2.37 to 2.52 Å. S4 has 3 Hg (1 at 2.35, 1 at 2.36 and 1 at 2.81 Å, the nearest two 94° apart). Cl1, Cl3 and Cl4 have 1 In at 2.50 to 2.56 Å and 2 Hg at 3.07 to 3.22 Å. Cl2 has 1 In at 2.53 Å and 3 Hg (1 at 3.22, 1 at 3.25 and 1 at 3.28 Å). Cl5 has 4 Hg at 2.83 to 3.16 Å. The shortest Hg–Hg distance is 3.44 Å and Hg–In 3.84 Å.", "Formation energy: −0.472 eV per atom, from solid Hg (space group R-3m), tetragonal In (space group I4/mmm), orthorhombic S₈ (space group Fddd) and Cl₂ molecules.", "Magnetism: no moments survive from a start with parallel spins.", "Band gap (MS2): 1.90 eV, direct, at Γ."]}, "run_times": {"this_calculation": ["The learned potential PET-MAD, first guess at the structure, which DFT may not use (38 atoms): 15 s on 4 vCPUs (AMD EPYC).", "VASP, MS2 single point (38 atoms, 8 k-points, spin-polarised, light settings): 35 min on 16 vCPUs (AMD EPYC).", "The learned potential PET-OMat, finite-difference Hessian to precondition DFT's relaxation, 2 runs (38 atoms): 15 to 20 s each on 4 vCPUs.", "VASP, MS2 relaxation, 2 runs (38 atoms): 76 min (8 k-points, 8 steps) and 1.8 h (24 k-points, 5 steps) on 32 vCPUs (AMD EPYC).", "VASP, MS2 single point with band energies (38 atoms, 12 k-points, bands at 80 k-points): 80 min on 32 vCPUs (AMD EPYC).", "Together these used 149 vCPU-hours."]}}